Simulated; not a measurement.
{"formula": "BaSrMn2O6", "space_group": "P6_3/mmc", "property": "lattice thermal conductivity", "of": {"temperature_K": 300}, "method": {"name": "the phonons' Boltzmann equation with three-phonon, four-phonon and isotope scattering but none by spins, and wave-like tunnelling between branches, on forces from r²SCAN+U", "program": "The DFT code, phono3py 4.13 and FourPhonon 1.3, with our own scripts for the force constants", "known_error": "In our test of r²SCAN near 300 K on 44 crystals that are bonded in three dimensions, it lay typically 13% above single crystals' measured values and 50% above polycrystals', and one in ten was off by a factor of 2. None of those was a metal or a magnet, or held hydrogen."}, "notes": ["Ba and Sr are ordered here on sites with like surroundings, over which a real sample may mix them at random. The conductivity is the ordered model's. Scattering by disorder is left out, so the disordered alloy's may be several times lower, above all where it mixes unlike masses.", "The conductivity is a mean over directions, for the perfect lattice as it is at 0 K, whether or not that survives to this temperature.", "The force constants were fitted to the forces in 50 randomly displaced supercells, with Born charges found by perturbation theory with PBEsol+U, on the crystal as relaxed in that, with a U of 3.9 eV on Mn.", "The forces are those of the antiferromagnetic state that was calculated, at 0 K. Heat that the spins carry is left out, and so is their scattering of phonons. That scattering would lower the lattice's part, above all where the spins are disordered. In our test at 300 K, MnF₂, MnO and MnTe, and NiO and Fe₂O₃ with a U, came out at 0.7 to 1.4 times their measured conductivities, but Cr₂O₃ at 3.4 times.", "The strongest bonds set the cubic forces' share, which says little of a loosely held atom.", "The carriers' medians are weighted by the heat that each mode carries, and that of the free path needn't be the product of the other two. These medians follow whichever modes still carry the heat, so more scattering can raise them.", "Branches are counted from the lowest at each wavevector.", "The phonons' mesh has 405 wavevectors, and a listed mode's share of the heat is that of all its equivalent wavevectors together. The modes nearest Γ also stand for the longer waves that the mesh misses, so their shares, and those of the lowest frequencies, depend on the mesh.", "Tunnelling between branches is in the conductivity, and is left out of the shares of the heat and of the medians.", "An element's sites are numbered in the order in which the structure lists them.", "The heat capacity and the diffusivity too are the vibrations' alone.", "Wavevectors q are in the reciprocal axes of the conventional cell.", "The remaining notes are on the crystal's structure and ground state.", "In our tests on oxides, the gap in r²SCAN with a U missed measured ones by 0.5 eV on average, and was about as often too wide as too narrow.", "r²SCAN+U can choose the wrong magnetic order, or give one to a crystal that really has none."], "structure": {"cell": {"a": 5.566, "c": 9.108}, "sites": [["Ba", "2a", 0, 0, 0], ["Sr", "2c", "1/3", "2/3", 0.25], ["Mn", "4f", "1/3", "2/3", 0.6122], ["O", "6g", 0.5, 0, 0], ["O", "6h", 0.8146, 0.6292, 0.25]], "relaxed_in": "r²SCAN+U (U = 1.7 eV on Mn)", "starting_structure": "a calculated one from the Materials Project"}, "values": {"conductivity_W_per_m_K": 4.7, "conductivity_by_axis_W_per_m_K": {"a": 4.6, "b": 4.6, "c": 5.0}, "isotopically_pure_conductivity_W_per_m_K": 4.7, "conductivity_in_100_nm_grains_W_per_m_K": 3.8, "conductivity_by_axis_within_one_100_nm_grain_W_per_m_K": {"a": 3.5, "b": 3.5, "c": 4.3}, "frequency_below_which_heat_is_carried_in_100_nm_grains_cm-1": {"50%": 125, "90%": 368}, "percent_of_heat_by_the_lowest_three_branches_in_100_nm_grains": 29, "lattice_thermal_diffusivity_mm2_per_s": 1.8, "isochoric_heat_capacity_MJ_per_m3_K": 2.65, "heat_carriers": {"median_free_path_nm": 9.7, "median_speed_km_per_s": 3.0, "median_lifetime_ps": 4.5, "percent_of_heat_capacity_that_carries_half_the_heat": 2.1}, "frequency_below_which_heat_is_carried_cm-1": {"50%": 92, "90%": 342}, "percent_of_heat_by_frequency_cm-1": {"0 to 50": 28, "50 to 100": 28, "100 to 150": 7, "150 to 200": 11, "200 to 250": 8, "250 to 300": 3, "300 to 350": 6, "350 to 400": 2, "400 to 450": 2, "over 450": 5}, "percent_of_heat_by_branch": {"1": 11, "2": 16, "3": 11, "4": 6, "5": 10, "6": 3, "7 to 60": 43}, "modes_that_carry_the_most_heat": [{"branch": 3, "at": "q = (1/9, 0, 0)", "equivalent_wavevectors": 6, "frequency_cm-1": 50, "speed_km_per_s": 6.2, "lifetime_ps": 16, "percent_of_heat": 6.4}, {"branch": 2, "at": "q = (1/9, 0, 0)", "equivalent_wavevectors": 6, "frequency_cm-1": 29, "speed_km_per_s": 3.7, "lifetime_ps": 39, "percent_of_heat": 5.7}, {"branch": 1, "at": "q = (1/9, 0, 0)", "equivalent_wavevectors": 6, "frequency_cm-1": 27, "speed_km_per_s": 3.3, "lifetime_ps": 30, "percent_of_heat": 3.5}, {"branch": 2, "at": "q = (1/9, 0, 1/5)", "equivalent_wavevectors": 12, "frequency_cm-1": 42, "speed_km_per_s": 3.4, "lifetime_ps": 15, "percent_of_heat": 3.0}, {"branch": 4, "at": "q = (1/9, 0, 1/5)", "equivalent_wavevectors": 12, "frequency_cm-1": 63, "speed_km_per_s": 4.8, "lifetime_ps": 6.8, "percent_of_heat": 2.8}, {"branch": 1, "at": "q = (1/9, 0, 1/5)", "equivalent_wavevectors": 12, "frequency_cm-1": 38, "speed_km_per_s": 3.3, "lifetime_ps": 13, "percent_of_heat": 2.7}, {"branch": 5, "at": "q = (0, 0, 1/5)", "equivalent_wavevectors": 2, "frequency_cm-1": 49, "speed_km_per_s": 5.6, "lifetime_ps": 22, "percent_of_heat": 2.6}, {"branch": 2, "at": "q = (1/9, 1/9, 1/5)", "equivalent_wavevectors": 12, "frequency_cm-1": 55, "speed_km_per_s": 3.3, "lifetime_ps": 12, "percent_of_heat": 1.9}], "heat_capacity_weighted_anharmonic_linewidth_percent_of_frequency": 2.0, "cubic_forces_at_classical_thermal_displacements_percent_of_harmonic": 15, "four_phonon_percent_of_heat_carrying_phonons_scattering": 14, "tunnelling_percent_of_conductivity": 9}, "ground_state": {"method": "r²SCAN+U", "program": "dft", "energy_above_hull_meV_per_atom": 2, "magnetic_order": "antiferromagnetic"}, "notes_on_the_results": {"notes": ["The conductivity would be 18% higher without four-phonon scattering, and 1% lower in the relaxation-time approximation.", "Our own correction for the longest sound waves, which phono3py's mesh samples poorly, gives 11% of the conductivity.", "The grains' walls are taken to scatter every phonon. The conductivity in grains includes 0.41 W/(m K) of tunnelling, which was calculated again with the walls' scattering added to the modes' widths. The values by axis within one grain include tunnelling.", "Tunnelling isn't calculated again for the mean values without four-phonon scattering and with one isotope of each element, but is held at 0.41 W/(m K).", "By the fitted force constants, the lowest optical mode at Γ is 41 cm⁻¹, moving the atoms mostly perpendicular to c, with 51% of its kinetic energy on O (46% on O1), 32% on Ba and 17% on Mn; and the lowest mode of the waves that double the cell, at A, is 47 cm⁻¹, moving the atoms mostly perpendicular to c, with 36% of its kinetic energy on Ba, 28% on O (23% on O1), 20% on Mn and 16% on Sr. A mode can be low because its atoms are heavy, so these shares needn't show which atom is held most loosely.", "A separate calculation of its harmonic spectrum, by frozen waves, found no imaginary mode at its own wavevectors."]}, "run_times": {"this_property": ["Drawing of randomly displaced supercells: 2 s on 4 vCPUs (AMD EPYC).", "r²SCAN+U single point, 54 runs (spin-polarised): from 13 s (60 atoms, 2×2×2 k-mesh) to 60 s (100 atoms, 2×2×2 k-mesh) on 16 vCPUs (AMD EPYC), summing to 26 min.", "PBEsol+U single point, 2 runs (20 atoms, spin-polarised): 19 s (48 k-points) and 39 s (196 k-points) on 4 vCPUs (AMD EPYC).", "PBEsol+U relaxation (20 atoms, 48 k-points, spin-polarised, 5 steps): 32 s on 4 vCPUs (AMD EPYC).", "PBEsol+U single point with band energies (20 atoms, 196 k-points, bands at 48 k-points, spin-polarised): 21 s on 16 vCPUs (AMD EPYC).", "PBEsol+U single point with band energies (20 atoms, 196 k-points, bands at 3 k-points, spin-polarised): 39 s on 4 vCPUs (AMD EPYC).", "PBEsol+U DFPT permittivity and Born charges with their ground state (20 atoms, 75 k-points, further k-points of its own for the field's response, spin-polarised): 37 s on 16 vCPUs (AMD EPYC).", "phono3py and FourPhonon, phonon Boltzmann transport with three-phonon scattering and randomly sampled four-phonon processes, after a fit of force constants to given forces (20 atoms, 405 three-phonon q-points): 3.1 min on 16 vCPUs (AMD EPYC).", "Together these used 8.3 vCPU-hours."]}}